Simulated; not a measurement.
{"formula": "Ba6NiPd", "space_group": "P-31c", "property": "surface energy and work function", "of": {"face": "(1 0 -1 0)", "termination": "Ba4Pd, with Ba4Ni2 at 2.21 Å beneath it as cut"}, "method": {"name": "r²SCAN on a slab", "program": "dft", "known_error": "In our r²SCAN tests on four faces of Fe and Ni, work functions were 0.25 to 1.0 eV too low, and Fe's mean surface energy matched measurement; other magnets' are untested."}, "notes": ["The slab was started in the crystal's magnetic order, and no other was tried at the face.", "The surface stress is rough: in our test on one face of a metal, it went from 0.8 to 1.9 N/m with the mesh and the thickness.", "The cut breaks 3.4 Ba–Pd (3.20 Å) bonds per nm², for the two new faces together.", "The slab is bare and stoichiometric. A learned potential (PET-OMat) chose its cut and starting positions, from which r²SCAN relaxed it, with its middle held. A reconstruction may have been missed, and no other thickness was tried.", "The remaining notes are on the crystal's structure and ground state.", "r²SCAN can give a metal moments that are too large, or that the real one lacks, and can choose the wrong order."], "caution": "Some of these results are doubtful; see the notes after them.", "values": {"surface_energy_J_per_m2": 0.37, "work_function_eV": 2.34, "tensile_surface_stress_averaged_over_directions_N_per_m": 0.1, "outer_atoms_move_out_from_slab_middle_A": {"Ba": {"least": -0.07, "greatest": 0.04}, "Pd": -0.41}}, "structure": {"cell": {"a": 7.812, "c": 14.953}, "sites": [["Ba", "12i", 0.0099, 0.3306, 0.1229], ["Ni", "2b", 0, 0, 0], ["Pd", "2c", "1/3", "2/3", 0.25]], "relaxed_in": "r²SCAN", "starting_structure": "a calculated one from the Alexandria database", "slab": {"atoms": 32, "thickness_A": 13.5, "surface_cell": {"a": 7.81, "b": 14.95, "gamma": 90.0}}}, "ground_state": {"method": "r²SCAN", "program": "dft", "energy_above_hull_meV_per_atom": 38, "magnetic_order": "ferromagnetic"}, "notes_on_the_results": {"notes": ["The atoms of so soft a crystal can stay where the learned potential left them, with forces under the limit, so the outer atoms' moves are unsure.", "Another cut of this face gives 0.42 J/m²."]}, "run_times": {"this_property": ["The learned potential PET-OMat, first guess at the structure, which DFT may not use (16 atoms): 10 s on 4 vCPUs (AMD EPYC).", "The learned potential PET-OMat, screening and relaxations of candidate slabs, 3 runs (at most 96 atoms): from 41 s (1 face) to 6.5 min (14 faces) on 16 vCPUs, summing to 8.9 min.", "r²SCAN relaxation in a fixed cell, 11 runs (spin-polarised, cell with vacuum): from 2.1 min (16 atoms, 25 k-points, 4 steps) to 27 min (32 atoms, 15 k-points, 5 steps) on 16 vCPUs, summing to 2.3 h.", "r²SCAN relaxation in a fixed cell (64 atoms, 9 k-points, spin-polarised, cell with vacuum, 18 steps): 19 min on 32 vCPUs (AMD EPYC).", "r²SCAN single point, 19 runs: from 36 s (16 atoms, 245 k-points, spin-polarised) to 42 min (64 atoms, 16 k-points, spin-polarised, cell with vacuum) on 16 vCPUs, summing to 4.3 h.", "Together these used 117 vCPU-hours.", "These runs were for 8 cuts of its faces together."]}}